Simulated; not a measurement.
{"formula": "KLaO2", "space_group": "R-3m", "property": "elastic stiffness", "method": {"name": "r²SCAN, from the stresses under strains of about 1% with the atoms relaxed, at 0 K", "program": "dft", "known_error": "In our tests of r²SCAN on semiconductors and insulators without moments, the bulk modulus was typically 6% from the measured one (167 crystals), and the shear modulus 4%, mostly too high (57)."}, "notes": ["The constants are the independent ones, in Voigt's notation, with x along a and y in the plane of a and b.", "The first three moduli are a polycrystal's, as Hill's means of Reuss's and Voigt's bounds, and they give the sound speeds and the Debye temperature. The hydrostatic bulk modulus is a single crystal's, in the limit of zero pressure. The minimum conductivity is Cahill's estimate of what vibrations alone would carry in the same solid fully disordered, at high temperature, and isn't the crystal's.", "An elastically stable crystal can still have unstable vibrations.", "The remaining notes are on the crystal's structure and ground state.", "The gap in r²SCAN is typically 20 to 30% too narrow, by our tests."], "values": {"bulk_modulus_GPa": 71.1, "shear_modulus_GPa": 38.5, "young_modulus_GPa": 97.9, "poisson_ratio": 0.27, "elastically_stable": true, "elastic_constants_GPa": {"C11": 165, "C12": 58.6, "C13": 33.0, "C33": 94.3, "C44": 26.0, "C14": -0.8}, "density_g_per_cm3": 4.69, "hydrostatic_bulk_modulus_GPa": 67.5, "bulk_modulus_bounds_GPa": [67.5, 74.8], "shear_modulus_bounds_GPa": [36.1, 41.0], "universal_anisotropy_index": 0.79, "bulk_over_shear_modulus": 1.85, "young_moduli_along_x_y_z_GPa": [139, 139, 84.5], "linear_compressibilities_along_x_y_z_per_TPa": [3.25, 3.25, 8.33], "longitudinal_sound_speed_km_per_s": 5.11, "transverse_sound_speed_km_per_s": 2.87, "mean_sound_speed_km_per_s": 3.19, "debye_temperature_K": 358, "minimum_lattice_thermal_conductivity_W_per_m_K": 0.86}, "measured": ["Measured: density 4.72 g/cm³ (α-NaFeO2 type, X-ray density)."], "structure": {"cell": {"a": 3.717, "c": 18.651}, "sites": [["K", "3a", 0, 0, 0], ["La", "3b", 0, 0, 0.5], ["O", "6c", 0, 0, 0.2311]], "relaxed_in": "r²SCAN", "starting_structure": "a measured one from the Crystallography Open Database"}, "ground_state": {"method": "r²SCAN", "program": "dft", "energy_above_hull_meV_per_atom": 0, "magnetic_order": "none"}, "run_times": {"this_property": ["r²SCAN relaxation in a fixed cell for the elastic constants, 5 runs (4 atoms, 256 k-points): from 3 s (1 step) to 16 s (3 steps) on 4 vCPUs, summing to 39 s."]}}